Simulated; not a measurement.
{"formula": "ScAuSi", "space_group": "P-6m2", "property": "optical response and colour of a metal", "method": {"name": "r²SCAN", "program": "dft", "known_error": "In our tests on 21 metals, its reflectance near 633 nm missed the measured one by 4 percentage points in the median, but by 19 to 28 in copper, TiN and AuAl₂, and in an earlier test by 38 in VN."}, "notes": ["The spectrum is that of independent particles, without local fields or spin–orbit coupling. The free electrons' damping isn't calculated, but taken as 0.1 eV. The transitions between bands are smeared by 0.1 eV, and their lifetimes, which would smooth peaks and dips, are left out.", "A reflectance is a flat surface's at normal incidence, and the colour is that of its mirror reflection in daylight. They and ε are means over polarisations. The film is free-standing and has that mean ε, and the sunlight is AM1.5G. The sphere is far smaller than the wavelength, and a value for a range is a mean over photon energy.", "r²SCAN puts the filled d bands of Au too high, so any transitions from them begin too low, in a true metal by some tenths of an eV."], "caution": "Some of these results are doubtful; see the notes after them.", "values": {"unscreened_plasma_energy_of_free_electrons_eV": null, "polarisation_of_plasmon_and_onset": "none, as they are those of the mean ε", "lowest_plasmon_eV": null, "interband_onset_eV": 0.51, "reflectance_percent": {"450 nm": 53, "550 nm": 51, "633 nm": 51, "650 nm": 51}, "permittivity_at_633_nm": {"ε1": 4.6, "ε2": 18}, "interband_ε2": {"0.5 eV": 0.91, "0.75 eV": 7.2, "1 eV": 20, "1.25 eV": 29, "1.5 eV": 41, "2 eV": 17, "3 eV": 18, "5 eV": 10}, "colour_CIELAB": {"L*": 77, "a*": 1, "b*": 0, "C*": 1}, "sunlight_absorbed_by_an_opaque_piece_percent": 47, "daylight_through_a_10_nm_film_percent": 25, "width_of_hyperbolic_range_eV": 0.0, "absorption_of_a_small_sphere_in_water_um2_per_um3": {"400 to 700 nm": 12, "700 to 1350 nm": 3.0}, "mean_interband_ε2_from_800_to_2500_nm": 21}, "structure": {"cell": {"a": 4.222, "c": 6.87}, "sites": [["Sc", "1a", 0, 0, 0], ["Sc", "1b", 0, 0, 0.5], ["Au", "2h", "1/3", "2/3", 0.2146], ["Si", "2i", "2/3", "1/3", 0.296]], "relaxed_in": "r²SCAN", "starting_structure": "a measured one from the Crystallography Open Database"}, "ground_state": {"method": "r²SCAN", "program": "dft", "energy_above_hull_meV_per_atom": 0, "magnetic_order": "none"}, "notes_on_the_results": {"notes": ["In this method it is a semimetal, whose few free carriers depend on how the Fermi level is smeared. Their plasma energy comes out about 1.5 eV (1.6 across c and 1.2 along c), which is too rough to count as a value, and the plasmon gets none either.", "Up to 8 eV, the mean ε₂ of the transitions between bands has a local peak of 41 at 1.5 eV. It first reaches 1 at 0.51 eV.", "At 633 nm, by axis, ε is 13 + 14i across c and −11 + 25i along c. Depending on the polarisation, it reflects 43% across c and 67% along c, a contrast of 24 points.", "Between 0.5 and 5 eV, a small sphere of it in water absorbs with its most prominent peak at 4.35 eV, where its cross-section for each volume is 43 μm² per μm³ and ε is −0.93 + 8.4i for the polarisation that absorbs most. By 5 eV that cross-section has risen further, to 54. The sphere's plasmon needs ε₁ near −3.5 and a small ε₂.", "From 1.59 eV to 2.57 eV, ε₁ is negative for one polarisation and positive for another, and that is the widest of several such stretches. But to count as hyperbolic it has to be larger in size than ε₂ in both, and no such range is 0.05 eV wide. Within that stretch it comes nearest at 1.80 eV, where ε is 10 + 16i across c and −18 + 34i along c.", "The remaining notes are on the crystal's structure and ground state.", "Spin–orbit coupling takes the ground state's density of states at the Fermi level from 0.12 to 0.15 per eV per atom."]}, "run_times": {"this_property": ["r²SCAN single point with independent-particle optics (6 atoms, 700 k-points, 42 empty bands): 22 min on 4 vCPUs (Intel Xeon)."]}}